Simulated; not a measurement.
{"formula": "MgGaSb", "space_group": "Pnma", "property": "relaxed structure and formation energy", "method": {"name": "r²SCAN", "program": "dft", "known_error": "On compounds other than oxides and halides in our tests, it missed measured formation enthalpies by 0.06 eV per atom and volumes by 1.6% on average. Its competing phases and elements may have used any of our builds. Put on one zero, their energies agreed within 0.13 meV per atom in nine of ten, but about one magnetic run in fifty ended in another state."}, "notes": ["The values with spin–orbit coupling rest on a further run, with no atom moved. All the others leave it out.", "The hull is built from a list of measured and predicted phases of these elements, in the same method. Most of those were relaxed by a learned potential and then loosely by DFT, which in a few left the potential's cell as it was.", "The states at the Fermi level are averaged over about 0.1 eV.", "The formation energy is relative to hcp Mg, α-Ga and rhombohedral Sb.", "Our list of phases has no other structure of this formula, so none was compared."], "values": {"formation_energy_eV_per_atom": -0.155, "energy_above_hull_meV_per_atom": 184, "cohesive_energy_eV_per_atom": 2.52, "band_gap_eV": 0.0, "states_at_fermi_level_per_eV_per_atom": 0.07, "unenhanced_sommerfeld_coefficient_mJ_per_K2_per_mol_of_atoms": 0.17, "density_g_per_cm3": 4.87, "volume_Å3_per_atom": 24.51, "magnetic_order": "none", "formation_energy_with_spin_orbit_eV_per_atom": -0.154, "band_gap_with_spin_orbit_eV": 0.0, "states_at_fermi_level_with_spin_orbit_per_eV_per_atom": 0.07, "dimensions_of_bonding": 3, "is_polar": false, "nearest_neighbours_Å": {"Ga–Sb": 2.88, "Mg–Sb": 2.88}, "neighbours": {"Mg": "4 Sb (1 at 2.88, 2 at 2.91 and 1 at 2.94 Å), 3 Ga (2 at 3.24 and 1 at 3.34 Å) and 2 Mg at 3.33 Å", "Ga": "3 Sb (1 at 2.88 and 2 at 3.10 Å) and 3 Mg (2 at 3.24 and 1 at 3.34 Å)", "Sb": "3 Ga (1 at 2.88 and 2 at 3.10 Å) and 4 Mg (1 at 2.88, 2 at 2.91 and 1 at 2.94 Å)"}, "shortest_distances_of_other_pairs_Å": {"Ga–Ga": 3.87}, "lowest_mixture_of_other_formulas": [{"formula": "Mg3Sb2", "space_group": "Ia-3", "share_of_atoms": 0.556, "formation_energy_eV_per_atom": -0.517, "structure_is_from": "the Materials Project"}, {"formula": "GaSb", "space_group": "F-43m", "share_of_atoms": 0.222, "formation_energy_eV_per_atom": -0.235, "structure_is_from": "the Materials Project"}, {"formula": "Ga", "share_of_atoms": 0.222}], "energy_above_that_mixture_meV_per_atom": 184}, "structure": {"cell": {"a": 7.465, "b": 4.77, "c": 8.26}, "sites": [["Mg", "4c", 0.1312, 0.25, 0.0757], ["Ga", "4c", 0.0037, 0.25, 0.6881], ["Sb", "4c", 0.2377, 0.25, 0.4112]], "relaxed_in": "r²SCAN", "before_relaxation": {"source": "a calculated one from the Alexandria database", "space_group": "Pnma", "cell": {"a": 7.337, "b": 4.868, "c": 8.337}, "sites": [["Mg", "4c", 0.1404, 0.25, 0.0687], ["Ga", "4c", 0.0075, 0.25, 0.6941], ["Sb", "4c", 0.2384, 0.25, 0.4061]]}}, "notes_on_the_results": {"notes": ["DFT reaches this structure both by itself and after a learned potential has taken the relaxation's first steps. No distortion of lower symmetry was looked for, except any that an order of spins or orbitals brings, so the crystal may be unstable against one.", "The Mg₃Sb₂ in the mixture lies 21 meV per atom below its usual form, which is in space group P-3m1 (COD 1539534).", "No moments survive from a start with parallel spins.", "It has no gap, as the valence and conduction bands overlap, by at least 0.55 eV.", "With spin–orbit coupling it has no gap, as the valence and conduction bands overlap by at least 0.53 eV. Without it there is none, as they overlap by at least 0.55 eV. The two overlaps come from different k-points, so a change in them needn't all be the coupling's."]}, "run_times": {"relaxation_and_ground_state": ["The learned potential PET-MAD, first guess at the structure, which DFT may not use (12 atoms): 10 s on 4 vCPUs (AMD EPYC).", "r²SCAN single point, 4 runs (12 atoms): from 12 s (120 k-points, light settings) to 21 s (120 k-points, spin-polarised, light settings) on 4 vCPUs (AMD EPYC), summing to 64 s.", "r²SCAN single point (12 atoms, 320 k-points): 10 s on 16 vCPUs (AMD EPYC).", "r²SCAN relaxation, 2 runs (12 atoms): 14 s (128 k-points, 8 steps) and 21 s (320 k-points, 7 steps) on 16 vCPUs (AMD EPYC).", "r²SCAN relaxation (12 atoms, 54 k-points, 5 steps): 18 s on 4 vCPUs (AMD EPYC).", "r²SCAN single point with band energies, 2 runs (12 atoms, 160 k-points): 10 s (bands at 160 k-points) and 19 s (bands at 456 k-points) on 16 vCPUs (AMD EPYC).", "r²SCAN single point with band energies, 2 runs (12 atoms, 160 k-points): 18 s (bands at 7 k-points) and 20 s (bands at 11 k-points) on 4 vCPUs (AMD EPYC).", "r²SCAN single point with density of states (12 atoms, 72 k-points, 576-point k-mesh for the density of states): 14 s on 16 vCPUs (AMD EPYC).", "r²SCAN+SOC single point with density of states (12 atoms, 72 k-points, 576-point k-mesh for the density of states): 32 s on 16 vCPUs (AMD EPYC).", "r²SCAN+SOC single point with band energies (12 atoms, 72 k-points, bands at 14 k-points): 17 s on 16 vCPUs (Intel Xeon).", "Together these used 45 vCPU-minutes."]}}